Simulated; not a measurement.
{"formula": "Sb2Te2Se", "space_group": "Pnma", "property": "Bader charges", "method": {"name": "r²SCAN+rVV10, with Bader's analysis of the density", "program": "our DFT code", "known_error": "In our tests on over 100 crystals, our DFT code's and VASP's mean charges of an element differed by 0.01 e in the median, and by about 0.3 e at most, in perchlorates, where our DFT code's match a calculation with all the electrons."}, "notes": ["A Bader charge is not an oxidation state: in a salt it's usually smaller, and in an alloy it also counts how the atoms share the space.", "Our own script averages the atoms' charges, and gives any maximum of the density on a bond between two like atoms of a non-metal or metalloid to those atoms.", "The values leave out spin–orbit coupling.", "The remaining notes are on the crystal's structure and ground state.", "Without spin–orbit coupling, a narrow gap in r²SCAN+rVV10 of a compound of Sb, Te, Hg or Tl can be too wide as well as too narrow."], "caution": "The crystal's structure or ground state is in some doubt; see the notes after the results.", "values": {"mean_charges_e": {"Sb": 0.7, "Te": -0.38, "Se": -0.64}, "mean_basin_volumes_Å3": {"Sb": 26.9, "Te": 41.2, "Se": 34.8}}, "structure": {"cell": {"a": 9.836, "b": 6.062, "c": 11.473}, "sites": [["Sb", "4c", 0.087, 0.25, 0.2377], ["Sb", "4c", 0.1648, 0.25, 0.5894], ["Te", "4c", 0.3799, 0.25, 0.0819], ["Te", "4c", 0.4332, 0.25, 0.6841], ["Se", "4c", 0.2833, 0.25, 0.3881]], "relaxed_in": "r²SCAN+rVV10", "starting_structure": "a calculated one from the Alexandria database"}, "ground_state": {"method": "r²SCAN+rVV10", "program": "our DFT code", "energy_above_hull_meV_per_atom": 93, "magnetic_order": "none"}, "notes_on_the_results": {"notes": ["The remaining notes are on the crystal's structure and ground state.", "The crystal lies 93 meV per atom above another structure of this formula, a measured one (COD 9007591) in space group R-3m, whose strongest bonds, judged by their lengths, form layers.", "The ground state's band edges weren't searched for again with spin–orbit coupling, so its gap with that may be too wide."]}, "run_times": {"this_property": ["Our DFT code, r²SCAN+rVV10 single point with Bader charges (20 atoms, 60 k-points): 15 s on 16 vCPUs (AMD EPYC)."]}}